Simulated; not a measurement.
{"formula": "AgScSe2", "space_group": "P-3m1", "property": "point defect", "of": {"defect": "N on Se's site"}, "method": {"name": "r²SCAN supercell at one k-point, searched from several starting structures in PBEsol, corrected for its size, and set against HSE06's band edges", "program": "VASP 6.6.1, with our DFT code for the band edges and the permittivity, and pydefect 0.10.1 for the correction", "known_error": "Twenty-four acceptors' levels were 0.26 eV from measured ones on average, and mostly too deep; formation energies were 0.5 eV off for Schottky and Frenkel pairs, nearly all in halides, and a like calculation of neutral oxygen vacancies was 0.8 eV off."}, "notes": ["Charges from +1 to −1 were calculated, in a supercell of 48 atoms whose images lie 10.2 Å apart. There, at one mean-value k-point, away from Γ, VASP relaxed ten defect structures with PBEsol, and then, with r²SCAN, the best at each charge that the defect held. A relaxation stops, often at its first step in the second functional, once it is predicted to gain under 4 meV more in the first or 8 meV in the second, and that gain is counted. One that runs out of steps may have up to 50 meV left. The size correction (after Kumagai and Oba) uses a static permittivity of 16 to 27 by axis.", "N₂ is taken as no richer than at 1000 K and 1 bar, and all else is at 0 K.", "Only the nearest neighbours are listed, so longer bonds may be left out.", "The remaining notes are on the crystal's structure and ground state.", "r²SCAN puts Cu's and Ag's filled d levels too high, so such a compound's gap is typically 0.6 to 1.1 eV too narrow, and can close."], "caution": "Some of these results are doubtful; see the notes after them.", "values": {"host_band_gap_eV": 1.52, "stable_charges": [0, -1], "transition_levels": [{"charges": "0/-1", "above_valence_band_eV": 0.01, "below_conduction_band_eV": 1.51, "kind": "shallow acceptor"}], "formation_energy_with_fermi_level_at_valence_band_top_eV": {"0": 2.54, "-1": 2.55}, "formation_energy_with_fermi_level_in_mid_gap_eV": 1.79, "growth_for_these_energies": {"favours_the_defect": "most", "chemical_potentials_from_elements_at_0_K_eV": {"N": -1.03, "Se": -0.4}, "in_equilibrium_with": ["elemental Ag", "N₂ gas at 1000 K and 1 bar", "solid Sc₂Se₃ from the Materials Project"]}}, "structure": {"cell": {"a": 3.896, "c": 6.627}, "sites": [["Ag", "1a", 0, 0, 0], ["Sc", "1b", 0, 0, 0.5], ["Se", "2d", "1/3", "2/3", 0.2683]], "relaxed_in": "r²SCAN", "starting_structure": "a calculated one from the Materials Project"}, "ground_state": {"method": "r²SCAN", "program": "our DFT code", "energy_above_hull_meV_per_atom": 0, "magnetic_order": "none"}, "notes_on_the_results": {"notes": ["Aligned by the mean electrostatic potential, HSE06's valence-band top lies 0.27 eV below r²SCAN's, and its conduction-band bottom 0.26 eV above r²SCAN's, whose gap is 0.98 eV with the supercell's settings. Unless it is said below, a deep level stays put while those edges move, so its depth changes by that edge's shift.", "The level (0/−1) is shallow: no deeper state of its hole was found by a search that began in PBEsol, and a hydrogen-like model with a calculated band mass of 0.41 free-electron masses binds it by roughly 0.011 eV.", "At a charge of −1, it has 3 Sc at 2.07 Å and 1 Ag at 2.17 Å, where Se had 3 Sc at 2.72 Å and 3 Ag at 2.87 Å (of which 2 Ag are now 3.51 to 3.80 Å away), and lies 0.8 Å off the site, and one Ag atom has moved 1.8 Å towards the defect's site.", "With the Fermi level at the valence-band top, the formation energy is 3.73 eV at a charge of +1. By these runs that charge is never stable, and in a larger cell the defect may not keep it."]}, "run_times": {"this_property": ["Our DFT code, r²SCAN single point (4 atoms, 144 k-points): 5 s on 4 vCPUs (AMD EPYC).", "Our DFT code, HSE06 single point with band energies (4 atoms, 196 k-points, bands at 3 k-points): 34 s on 16 vCPUs (AMD EPYC).", "Our DFT code, r²SCAN single point with band energies (4 atoms, 243 k-points, bands at 4 k-points): 5 s on 4 vCPUs (AMD EPYC).", "Our DFT code, r²SCAN DFPT Γ-point phonons, permittivity and Born charges with their ground state (4 atoms, 196 k-points, 405-point k-mesh for the density and further k-points of its own for the field's response): 72 s on 4 vCPUs (AMD EPYC).", "pydefect, finite-size charge corrections, 8 runs: 2 to 3 s each on 4 vCPUs (AMD EPYC), summing to 19 s.", "Its runs, timed or not, include those on the perfect crystal, and any on an element, but not those behind its hull of competing phases."]}}